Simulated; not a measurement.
{"material": "amorphous SiO₂/largely crystalline HfO₂ with an oxide layer of Th, at 10.9×10¹⁴ cations/cm²", "family": "thinner and thicker dipole layers between amorphous silica and largely crystalline hafnia", "design": {"dopant": "Th", "codopant": null, "share": 50, "cations": 12}, "added_cations_1e14_per_cm2": {"Th": 10.88}, "method": "Learned potentials made this structure. NEP89 quenched the two films, and PET-MAD relaxed them, and then, with every mass set to 25 u, melted the middle of the stack at 5000 K, held it at 3200 K for 4.5 ps, cooled it to 1400 K in 9 ps and then to 100 K, and relaxed it. r²SCAN at 500 eV (PAW, Γ point, dipole correction) then relaxed it for up to 12 steps, towards 0.12 eV/Å. Atoms tagged 0 stayed where the potentials put them, and those tagged 2 moved as one body. The undoped stacks' and crystalline oxides' values were calculated beforehand in the DFT code, with the same PAW files. A threshold shift is the vacuum step of a blank, which is the same stack with a layer of HfO₂, less this stack's. The blank's layer has as many cations as this one. What HSE06 adds to the blank is taken from a blank with eight. No cell was tested for whether bonds still join the silica to the hafnia.", "check_against_measurements": "At this dose the method failed its check. With La, Al and Y, mean shifts from the blank were 0.37 V off, where predicting no shift gives 0.29, though the three came out in the measured order. From the stack with no layer, which wasn't the check's zero, they were 0.20 V off. The measured values were interpolated or scaled from other doses, and the other elements and quantities are unchecked at this one. No measured shift was compared for Th.", "limits": "There is no silicon channel, gate metal or fixed charge, and the layer was put at the interface by hand. The potentials have no explicit long-range electrostatics. PET-MAD's energies favour large dipoles more than r²SCAN's do, so it probably exaggerates differences between layers. The slab's free faces can set its gap. The melt's height is fixed by an assumed volume for each oxide, which the added thickness mostly repeats.", "note": "This is one small glass. Its step scatters from glass to glass by 0.6 to 1.2 V, depending on the layer, so only the mean of many is a prediction. A state's shares are as the DFT code divides it among the atoms, and another division would give other shares.", "zero_of_the_shifts": "The blank only adds HfO₂ to HfO₂, which should shift nothing, yet its vacuum step lies 0.41 ± 0.05 V from that of the stack with no layer, for an unknown cause. So the zero of these shifts is unsure by about that much, and those from the blank were mostly more negative than the measured ones.", "threshold_shift_of_all_cells_V": {"mean": -0.515, "standard_error": 0.069, "cells": 127, "mean_from_the_stack_with_no_layer": -0.105}, "r2SCAN": {"vacuum_step_hafnia_less_silica_eV": -1.952, "slab_gap_eV": 4.09, "highest_filled_state_shares": {"O": 0.94, "Si": 0.0, "Hf": 0.04, "Th": 0.02}, "lowest_empty_state_shares": {"O": 0.41, "Si": 0.0, "Hf": 0.37, "Th": 0.22}, "threshold_shift_V": -0.031, "largest_force_left_eV_per_angstrom": 0.581, "dopants": {"Th": {"effective_coordination_number": 5.88, "oxygen_bond_angstrom": 2.368, "share_of_its_oxygens_on_Si": 0.39, "share_of_its_oxygens_on_Hf": 0.46}}, "Si_O_Si_bridges": 38, "oxygens_on_one_Si": 20, "O_O_bonds": 0}, "structure_from_the_learned_potentials": {"cell_angstrom": [10.5, 10.5, 31.0], "elements": "O Si O O O O O O O O O O O Si Si Si O O Si Si O O O O Si Si O Si Si O Si O Si O O O O Si O Si Si O O O Si O O O O O Si O O O O O O O Si O Si O Si O O Si Si Si Si O O O Hf O O Hf Hf O O O O O O O O O O O O Hf O O O Hf O Hf O O O O O O Hf O Hf O O Hf Hf Hf O O Hf O O O Hf Hf O O O O Hf O Hf Hf O Hf O Hf O Hf O O Hf Hf O O O Hf O O O Hf Th O O O O Th O O O O O Th O O Th O O O Th Th Th Th O Th O O O O O O Th O O Th Th O", "tags": "011001110001000011001101111100011001001110000010100101100001111000110011111211222221112122211112112122211122112122221122112121221122211222111212111111111111111111111111111111111111", "positions_angstrom": [[9.02, 7.674, 6.002], [6.393, 10.202, 11.776], [3.232, 7.361, 10.686], [6.569, 7.898, 8.612], [5.704, 0.952, 7.654], [4.166, 7.644, 14.777], [4.386, 6.009, 12.579], [2.536, 1.621, 9.809], [7.184, 9.766, 6.064], [5.627, 4.313, 5.436], [6.888, 3.154, 7.321], [0.672, 7.35, 10.51], [9.786, 10.264, 5.962], [10.114, 6.482, 6.34], [3.222, 9.884, 6.282], [6.782, 3.162, 5.692], [1.35, 4.375, 12.862], [6.146, 1.152, 15.026], [4.653, 4.762, 6.702], [9.652, 3.538, 5.977], [5.522, 6.058, 10.243], [5.964, 1.248, 11.66], [3.261, 10.345, 7.834], [5.781, 2.815, 9.697], [5.315, 7.957, 15.843], [1.995, 7.818, 9.701], [1.896, 9.424, 9.63], [0.419, 0.147, 12.437], [9.175, 4.836, 8.599], [6.327, 1.685, 5.202], [5.993, 0.391, 6.13], [7.118, 9.849, 10.35], [4.055, 5.973, 10.953], [0.166, 2.249, 5.835], [3.303, 5.57, 6.277], [10.03, 9.408, 11.848], [5.41, 5.811, 7.668], [2.508, 6.942, 6.694], [5.067, 9.356, 12.127], [6.297, 2.756, 11.244], [7.773, 8.753, 9.337], [2.224, 7.022, 8.287], [3.272, 8.268, 6.202], [9.987, 6.098, 7.932], [8.67, 9.215, 6.493], [1.891, 0.118, 5.661], [8.616, 7.791, 10.324], [4.352, 3.371, 7.538], [6.407, 9.025, 15.304], [10.084, 5.055, 5.53], [0.534, 0.724, 6.364], [9.859, 4.467, 10.015], [1.067, 7.062, 5.983], [3.598, 1.533, 13.356], [7.76, 3.279, 11.537], [8.748, 9.251, 8.114], [8.274, 3.358, 5.121], [9.363, 3.619, 7.56], [5.638, 2.512, 8.127], [3.233, 4.625, 10.655], [7.126, 10.393, 14.692], [0.016, 4.221, 19.258], [9.871, 7.827, 11.356], [4.597, 10.316, 5.562], [0.81, 0.624, 7.994], [6.348, 6.304, 8.868], [5.278, 4.846, 13.319], [6.811, 4.64, 21.155], [2.168, 0.381, 8.884], [7.698, 5.417, 8.863], [7.276, 3.854, 16.861], [9.589, 6.726, 12.524], [0.425, 2.314, 18.841], [2.1, 1.674, 17.74], [7.451, 8.112, 22.147], [2.031, 0.781, 25.447], [2.401, 10.148, 17.264], [9.461, 1.918, 20.192], [3.78, 7.18, 25.878], [3.78, 9.987, 25.819], [7.278, 9.988, 25.827], [7.282, 1.93, 25.877], [3.78, 4.737, 25.824], [5.541, 5.652, 20.925], [5.577, 9.79, 20.882], [0.208, 5.768, 21.545], [9.02, 4.784, 23.871], [6.601, 7.805, 19.281], [9.029, 7.505, 24.063], [9.029, 0.783, 25.449], [5.529, 10.032, 23.865], [1.608, 7.749, 20.39], [2.882, 5.914, 17.002], [2.465, 9.397, 21.056], [0.021, 8.743, 22.28], [2.03, 6.032, 25.451], [3.632, 0.693, 21.894], [4.302, 4.333, 14.535], [9.019, 10.032, 23.865], [4.605, 3.641, 17.984], [7.278, 4.739, 25.832], [5.529, 4.783, 23.87], [5.531, 0.782, 25.45], [7.129, 10.308, 18.34], [5.734, 1.134, 21.92], [1.021, 0.408, 21.208], [3.78, 1.928, 25.877], [0.281, 3.368, 24.351], [5.211, 9.63, 18.848], [2.169, 2.05, 21.912], [2.028, 4.779, 23.868], [9.065, 9.355, 20.269], [3.782, 8.617, 24.348], [2.031, 2.253, 24.059], [5.53, 7.504, 24.065], [2.027, 10.028, 23.864], [8.249, 8.56, 18.558], [9.573, 4.112, 21.041], [0.278, 9.987, 25.816], [0.281, 7.18, 25.877], [3.724, 8.118, 22.231], [3.127, 10.179, 19.31], [0.281, 8.616, 24.347], [2.16, 2.683, 20.025], [7.28, 3.373, 24.354], [9.282, 7.393, 21.403], [7.282, 7.181, 25.879], [3.781, 3.368, 24.351], [0.352, 3.117, 22.227], [9.463, 0.107, 21.704], [0.282, 1.928, 25.876], [9.029, 6.034, 25.454], [5.532, 2.255, 24.065], [8.136, 5.57, 21.505], [5.622, 7.816, 21.332], [5.531, 6.033, 25.455], [9.03, 2.256, 24.063], [0.279, 4.738, 25.822], [9.551, 2.295, 17.403], [3.815, 2.161, 18.925], [3.49, 3.548, 22.24], [2.03, 7.502, 24.061], [7.616, 0.742, 21.964], [7.28, 8.622, 24.351], [3.256, 9.352, 13.358], [2.776, 5.436, 19.646], [3.145, 10.401, 15.456], [1.588, 7.744, 14.151], [6.751, 5.242, 13.832], [10.41, 1.876, 15.179], [6.045, 6.589, 16.413], [0.217, 6.082, 16.057], [8.619, 0.072, 15.308], [1.822, 3.025, 15.32], [5.526, 1.818, 20.017], [2.511, 5.881, 21.741], [7.363, 10.109, 13.089], [5.255, 3.612, 12.209], [1.016, 6.412, 18.384], [4.246, 7.828, 19.754], [4.597, 0.791, 17.62], [8.725, 7.821, 16.784], [2.165, 5.61, 14.787], [2.612, 2.736, 11.713], [10.403, 8.614, 15.454], [8.067, 5.398, 15.639], [0.545, 10.356, 14.054], [4.673, 6.007, 18.344], [0.519, 0.032, 16.643], [1.948, 0.025, 11.95], [9.421, 7.035, 19.401], [7.468, 3.992, 19.772], [1.432, 8.351, 17.347], [4.582, 8.502, 17.244], [9.6, 4.36, 12.167], [9.273, 3.829, 14.519], [0.066, 1.763, 12.441], [4.106, 2.096, 15.364], [7.39, 2.24, 18.344], [6.88, 3.354, 22.15]]}, "structure_after_r2SCAN": {"cell_angstrom": [10.5, 10.5, 31.0], "elements": "O Si O O O O O O O O O O O Si Si Si O O Si Si O O O O Si Si O Si Si O Si O Si O O O O Si O Si Si O O O Si O O O O O Si O O O O O O O Si O Si O Si O O Si Si Si Si O O O Hf O O Hf Hf O O O O O O O O O O O O Hf O O O Hf O Hf O O O O O O Hf O Hf O O Hf Hf Hf O O Hf O O O Hf Hf O O O O Hf O Hf Hf O Hf O Hf O Hf O O Hf Hf O O O Hf O O O Hf Th O O O O Th O O O O O Th O O Th O O O Th Th Th Th O Th O O O O O O Th O O Th Th O", "tags": "011001110001000011001101111100011001001110000010100101100001111000110011111211222221112122211112112122211122112122221122112121221122211222111212111111111111111111111111111111111111", "positions_angstrom": [[9.02, 7.674, 6.002], [6.391, 10.207, 11.714], [3.235, 7.354, 10.71], [6.569, 7.898, 8.612], [5.704, 0.952, 7.654], [4.296, 7.734, 14.451], [4.336, 5.866, 12.568], [2.673, 1.664, 9.667], [7.184, 9.766, 6.064], [5.627, 4.313, 5.436], [6.888, 3.154, 7.321], [0.689, 7.328, 10.524], [9.786, 10.264, 5.962], [10.114, 6.482, 6.34], [3.222, 9.884, 6.282], [6.782, 3.162, 5.692], [1.375, 4.098, 12.731], [6.579, 1.318, 15.358], [4.653, 4.762, 6.702], [9.652, 3.538, 5.977], [5.554, 6.079, 10.268], [5.802, 1.192, 11.471], [3.261, 10.345, 7.834], [5.776, 2.886, 9.666], [5.366, 7.99, 15.589], [2.002, 7.806, 9.7], [1.924, 9.42, 9.655], [0.358, 0.127, 12.454], [9.175, 4.836, 8.599], [6.327, 1.685, 5.202], [5.993, 0.391, 6.13], [7.217, 9.866, 10.349], [4.071, 5.954, 10.923], [0.166, 2.249, 5.835], [3.303, 5.57, 6.277], [10.068, 9.263, 12.014], [5.41, 5.811, 7.668], [2.508, 6.942, 6.694], [5.139, 9.261, 12.02], [6.322, 2.675, 11.167], [7.796, 8.732, 9.337], [2.224, 7.022, 8.287], [3.272, 8.268, 6.202], [9.987, 6.098, 7.932], [8.67, 9.215, 6.493], [1.891, 0.118, 5.661], [8.638, 7.765, 10.336], [4.352, 3.371, 7.538], [6.452, 9.14, 15.216], [10.084, 5.055, 5.53], [0.534, 0.724, 6.364], [9.882, 4.446, 9.985], [1.067, 7.062, 5.983], [3.757, 1.392, 13.29], [7.81, 3.07, 11.459], [8.748, 9.251, 8.114], [8.274, 3.358, 5.121], [9.363, 3.619, 7.56], [5.638, 2.512, 8.127], [3.271, 4.625, 10.552], [7.283, 10.458, 14.695], [0.398, 3.673, 18.725], [9.876, 7.734, 11.386], [4.597, 10.316, 5.562], [0.81, 0.624, 7.994], [6.348, 6.304, 8.868], [5.348, 4.758, 13.258], [7.258, 4.091, 20.794], [2.168, 0.381, 8.884], [7.698, 5.417, 8.863], [7.231, 4.23, 16.939], [9.595, 6.608, 12.532], [0.641, 1.632, 18.296], [2.621, 1.385, 17.373], [7.809, 7.551, 21.794], [2.372, 0.28, 25.145], [2.757, 9.743, 17.135], [10.021, 1.342, 19.927], [4.121, 6.679, 25.577], [4.121, 9.486, 25.517], [7.62, 9.488, 25.525], [7.623, 1.429, 25.576], [4.122, 4.236, 25.522], [6.04, 5.161, 20.496], [5.899, 9.329, 20.63], [0.635, 5.268, 20.963], [9.361, 4.283, 23.569], [6.959, 7.496, 18.888], [9.37, 7.004, 23.761], [9.37, 0.282, 25.147], [5.87, 9.531, 23.564], [2.001, 7.327, 20.008], [3.147, 5.594, 16.722], [2.813, 8.911, 20.834], [0.353, 8.161, 21.984], [2.372, 5.53, 25.15], [3.99, 0.277, 21.638], [4.427, 4.175, 14.481], [9.36, 9.531, 23.563], [4.943, 3.147, 17.709], [7.619, 4.238, 25.531], [5.87, 4.282, 23.568], [5.872, 0.281, 25.149], [7.448, 10.022, 18.075], [6.086, 0.742, 21.616], [1.379, -0.16, 21.118], [4.121, 1.427, 25.575], [0.622, 2.867, 24.049], [5.576, 9.306, 18.616], [2.429, 1.543, 21.616], [2.369, 4.278, 23.567], [9.413, 8.892, 20.003], [4.123, 8.116, 24.046], [2.372, 1.752, 23.758], [5.872, 7.004, 23.764], [2.369, 9.527, 23.562], [8.571, 8.321, 18.256], [10.011, 3.522, 20.495], [0.619, 9.486, 25.515], [0.622, 6.679, 25.575], [4.087, 7.593, 21.924], [3.454, 9.829, 19.126], [0.622, 8.116, 24.045], [2.276, 2.05, 19.715], [7.621, 2.872, 24.052], [9.639, 6.874, 21.011], [7.623, 6.68, 25.578], [4.122, 2.867, 24.049], [0.688, 2.68, 21.943], [9.793, -0.359, 21.419], [0.623, 1.427, 25.574], [9.37, 5.533, 25.152], [5.874, 1.754, 23.763], [8.607, 4.99, 21.128], [5.974, 7.331, 20.967], [5.872, 5.532, 25.153], [9.372, 1.755, 23.761], [0.62, 4.237, 25.52], [9.499, 2.075, 17.092], [4.065, 1.764, 18.811], [3.804, 3.068, 21.874], [2.371, 7.001, 23.76], [7.952, 0.275, 21.702], [7.621, 8.121, 24.049], [3.234, 9.319, 13.117], [3.198, 4.893, 19.332], [3.263, 10.193, 15.286], [1.676, 7.621, 13.906], [6.841, 5.181, 13.634], [10.406, 1.856, 14.975], [6.135, 6.617, 16.064], [0.423, 5.876, 15.858], [8.85, -0.079, 15.149], [1.9, 2.976, 15.232], [5.845, 1.401, 19.745], [2.88, 5.314, 21.401], [7.308, 10.353, 13.062], [5.319, 3.558, 12.13], [1.318, 5.958, 18.14], [4.652, 7.334, 19.399], [4.969, 0.483, 17.472], [8.848, 7.644, 16.381], [2.259, 5.411, 14.546], [2.849, 2.659, 11.586], [10.664, 8.49, 15.31], [8.171, 5.46, 15.48], [0.82, 10.315, 14.04], [5.06, 5.547, 17.929], [0.675, -0.069, 17.008], [1.814, 0.31, 11.8], [9.723, 6.652, 18.964], [7.953, 3.322, 19.501], [1.628, 8.066, 17.046], [4.586, 8.406, 16.994], [9.596, 4.227, 12.102], [9.29, 3.761, 14.41], [-0.37, 1.586, 12.623], [4.024, 1.94, 15.37], [7.262, 1.994, 17.678], [7.137, 2.868, 21.863]]}, "run_times": ["melt and quench of 2 cells with the learned potential PET-MAD, 64 runs (180 atoms): 2,198 to 5,347 s each on 4 vCPUs (AMD EPYC, Intel Xeon).", "r²SCAN relaxation, 127 runs (180 atoms): 214 to 1,680 s each on 16 vCPUs (AMD EPYC, Intel Xeon).", "HSE06 single point, 4 runs (180 atoms): 546 to 1,137 s each on 16 vCPUs (AMD EPYC, Intel Xeon)."]}